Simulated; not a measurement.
{"formula": "NbO(AsO4)", "space_group": "P4/n", "property": "point defect", "of": {"defect": "Ni on Nb's site"}, "method": {"name": "HSE06 supercell at one k-point, with the atoms held where r²SCAN left them after a search in PBEsol, and corrected for its size", "program": "VASP 6.6.1, with our DFT code for the band gap and the permittivities, and pydefect 0.10.1 for the correction", "known_error": "Twelve levels of V to Ni in five semiconductors, none an oxide or halide, lay 0.2 eV too near the valence band on average and up to 0.75."}, "notes": ["Charges from +3 to −3 were calculated, in a supercell of 84 atoms whose images lie 10.1 Å apart. There, at one mean-value k-point, away from Γ, VASP relaxed 37 defect structures with PBEsol, and then, with r²SCAN, the best at each charge that the defect held. A relaxation stops, often at its first step in the second functional, once it is predicted to gain under 4 meV more in the first or 8 meV in the second, and that gain is counted. One that runs out of steps may have up to 50 meV left. The size correction (after Kumagai and Oba) uses a static permittivity of 7.8 to 16.2 by axis.", "Only the nearest neighbours are listed, so longer bonds may be left out.", "In such a compound of Nb, HSE06's gap may be too wide as well as too narrow, and the levels' depths err with it.", "The remaining notes are on the crystal's structure and ground state.", "In a wide-gap oxide of Ti, V, Nb, Ta, Mo or W, the gap in r²SCAN is typically 0 to 15% below the measured edge of absorption, by our tests."], "caution": "Some of these results are doubtful; see the notes after them.", "structure": {"origin_choice": 2, "cell": {"a": 6.569, "c": 4.083}, "sites": [["Nb", "2c", 0.25, 0.25, 0.2932], ["As", "2a", 0.25, 0.75, 0], ["O", "2c", 0.25, 0.25, 0.7257], ["O", "8g", 0.0464, 0.6974, 0.7675]], "relaxed_in": "r²SCAN", "starting_structure": "a calculated one, made by putting other elements into a structure from the Materials Project or the Crystallography Open Database and relaxing it with the learned potential PET-OMat"}, "values": {"host_band_gap_eV": 4.83, "stable_charges": [2, 1, -1, -3], "further_charges_may_be_stable": true, "transition_levels": [{"charges": "+2/+1", "above_valence_band_eV": 0.72, "below_conduction_band_eV": 4.12}, {"charges": "+1/-1", "above_valence_band_eV": 1.66, "below_conduction_band_eV": 3.17}, {"charges": "-1/-3", "above_valence_band_eV": 2.34, "below_conduction_band_eV": 2.5}]}, "ground_state": {"method": "r²SCAN", "program": "our DFT code", "energy_above_hull_meV_per_atom": 0, "magnetic_order": "none"}, "notes_on_the_results": {"notes": ["VASP then ran HSE06 on six of the defect's structures and on the perfect cell, with the atoms held. Those are the states that were stable in r²SCAN or might become so, with any other spin that lay lowest in PBEsol but that neither of the two could hold, and the hybrid hasn't tested any other charge. The valence-band top is the perfect cell's highest level, moved by r²SCAN's step from its k-point to the true top, and the gap of 4.8 eV is HSE06's by our DFT code.", "As the Fermi level rises through the gap, the defect's charge goes from +2 to +1, then −1, then −3. (+2/+1) lies 0.72 eV above the valence-band top and 4.12 eV below the conduction-band bottom. (+1/−1) lies 1.66 eV above the valence-band top and 3.17 eV below the conduction-band bottom. It takes more than one electron at once, but there the charge 0 lies 0.10 eV higher, so near that a negative U isn't shown. (−1/−3) lies 2.34 eV above the valence-band top and 2.50 eV below the conduction-band bottom. It takes more than one electron at once (negative U), and there the charge −2 lies 0.24 eV higher.", "Counting from the valence-band top, the study from r²SCAN's energies, in the same gap, has (+2/+1) at 1.00 eV; (+1/0) at 1.33 eV; (0/−1) at 2.00 eV; (−1/−3) at 2.60 eV.", "At a charge of −3, with two unpaired electrons and 88% of the atoms' spin on one Ni, it has 6 O at 1.99 to 2.18 Å, where Nb had 6 O at 1.77 to 2.32 Å. At a charge of −1, with four unpaired electrons and 87% of the atoms' spin on one Ni and one O, it has 5 O at 1.73 to 1.99 Å, where Nb had 5 O at 1.77 to 1.99 Å. At a charge of +1, with two unpaired electrons and 77% of the atoms' spin on one Ni and one O, it has 5 O at 1.76 to 1.93 Å, where Nb had 5 O at 1.77 to 1.99 Å (of which 1 O is now 2.65 Å away), and lies 0.5 Å off the site, and one O atom has moved 2.1 Å off its site, and two O have formed a bond of 1.36 Å. At a charge of +2, with one unpaired electron and 88% of the atoms' spin on two O and one Ni, it has 6 O at 1.76 to 2.10 Å, where Nb had 5 O at 1.77 to 1.99 Å, and lies 0.6 Å off the site, and one O atom has moved 1.5 Å off its site, and two O have formed a bond of 1.28 Å.", "At a charge of +1, HSE06 leaves a force of 2.5 eV/Å, net of any in the perfect cell, on an atom, so that state might gain up to some tenths of an eV by relaxing.", "At a charge of −1 at least one starting structure didn't settle, or rearranged the whole cell, and is left out. Where Ni has a partly filled d or f shell, its levels are less sure, since its structures and spins come from semilocal functionals, and a hybrid too can misplace such a shell."]}, "run_times": {"this_property": ["Our DFT code, r²SCAN single point (14 atoms, 48 k-points): 6 s on 4 vCPUs (AMD EPYC).", "Our DFT code, HSE06 single point with band energies (14 atoms, 45 k-points, bands at 2 k-points): 24 s on 16 vCPUs (Intel Xeon).", "Our DFT code, r²SCAN single point with band energies (14 atoms, 128 k-points, bands at 4 k-points): 11 s on 4 vCPUs (Intel Xeon).", "Our DFT code, r²SCAN DFPT Γ-point phonons, permittivity and Born charges with their ground state (14 atoms, 48 k-points, further k-points of its own for the field's response): 87 s on 4 vCPUs (AMD EPYC).", "pydefect, finite-size charge corrections, 46 runs: 2 to 4 s each on 4 vCPUs, summing to 1.9 min.", "Its runs, timed or not, include those on the perfect crystal, and the semilocal search for the defect's structures."]}}